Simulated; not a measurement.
{"formula": "Na2S2O3", "space_group": "P2_1/c", "property": "lattice thermal conductivity", "of": {"temperature_K": 300}, "method": {"name": "the phonons' Boltzmann equation with three-phonon, four-phonon and isotope scattering, and wave-like tunnelling between branches, on forces from r²SCAN", "program": "The DFT code, phono3py 4.13 and FourPhonon 1.3, with our own scripts for the force constants", "known_error": "In our tests near 300 K, some in PBEsol, crystals that were too anharmonic for this method or had imaginary modes came out at 0.3 to 4 times the measured value."}, "notes": ["An element's sites are numbered in the order in which the structure lists them.", "Wavevectors q are in the reciprocal axes of the conventional cell.", "The remaining notes are on the crystal's structure and ground state.", "The gap in r²SCAN is typically 20 to 30% too narrow, by our tests."], "caution": "Some of these results are doubtful; see the notes after them.", "values": {"conductivity_W_per_m_K": null}, "structure": {"cell": {"a": 8.48, "b": 8.077, "c": 6.4, "beta": 96.81}, "sites": [["Na", "4e", 0.0464, 0.1967, 0.1236], ["Na", "4e", 0.4177, 0.6261, 0.7046], ["S", "4e", 0.2331, 0.5479, 0.2044], ["S", "4e", 0.2883, 0.1047, 0.4753], ["O", "4e", 0.1182, 0.0372, 0.824], ["O", "4e", 0.1634, 0.7041, 0.1163], ["O", "4e", 0.3834, 0.5857, 0.3394]], "relaxed_in": "r²SCAN", "starting_structure": "a measured one from the Crystallography Open Database"}, "ground_state": {"method": "r²SCAN", "program": "dft", "energy_above_hull_meV_per_atom": 44, "magnetic_order": "none"}, "notes_on_the_results": {"notes": ["The conductivity isn't settled, since the calculation gives its phonons a mean width of 8.3% of their frequencies, which is too wide for the method, whose limit is 8%. That width may be the method's error, since the crystal has stiff bonds, with phonons up to 1173 cm⁻¹, and where such bonds swing, as in a molecular ion, this method can overstate four-phonon scattering. Without four-phonon scattering, whose calculated rates are unsure once they are so high, the mean width would be 4.8%. The fitted force constants give no imaginary phonon.", "The solution itself came to 0.81 W/(m K), as a mean over directions. That and the figures below may be far off, and count as no values. In our tests, crystals that were too anharmonic mostly came out at 0.4 to 0.9 times their measured conductivities, but CuI at 4 times. The force constants were fitted to the forces in 70 randomly displaced supercells, with Born charges found by perturbation theory with r²SCAN.", "By direction, the solution came to 0.85 W/(m K) along a, 0.81 along b and 0.77 along c, and its principal values are 0.75, 0.81 and 0.87. The lowest lies 20° from c.", "The heat capacity is 2.01 MJ/(m³ K). In displacements as large as classical thermal motion's, the cubic forces are 15% of the harmonic ones. The strongest bonds set that figure, which says little of a loosely held atom. Over all the modes, most of which carry little heat, the phonons' widths are on average 8.3% of their frequencies, and would be 4.8% without four-phonon scattering. Four-phonon collisions make 19% of the scattering of those that carry the heat.", "Half of the heat is carried by phonons below 44 cm⁻¹, and nine tenths below 135, in a spectrum that reaches 1173 and whose widest gap runs from 686 to 997. Half is carried by free paths of over 5.7 nm, in modes that hold 0.70% of the heat capacity. Half is carried by phonons that are faster than 2.3 km/s, and half by those that live longer than 2.3 ps. These medians follow whichever modes still carry the heat, so more scattering can raise them.", "By frequency, in steps of 25 cm⁻¹ from zero, the shares of the heat are 11, 48, 19, 8, 3, 2, 2, 1, 1 and 1%, with 4% above 250. By branch, counted from the lowest at each wavevector, the first 6 carry 26, 23, 25, 3, 3 and 2%, and the other 78 together 20%.", "These are the 8 modes with the largest shares of the heat on this mesh of 175 wavevectors, each with its number of equivalent wavevectors, its frequency, speed and lifetime, and their joint share: branch 3 at q = (1/5, 0, 0), ×2, 37 cm⁻¹, 4.5 km/s, 6.2 ps, 5.4%; branch 3 at q = (0, 0, 1/7), ×2, 33 cm⁻¹, 4.3 km/s, 5.5 ps, 4.0%; branch 1 at q = (1/5, 1/5, 0), ×4, 26 cm⁻¹, 2.3 km/s, 9.8 ps, 3.9%; branch 3 at q = (0, 1/5, 0), ×2, 37 cm⁻¹, 4.2 km/s, 4.2 ps, 3.5%; branch 3 at q = (0, 1/5, 1/7), ×4, 49 cm⁻¹, 3.9 km/s, 2.3 ps, 2.6%; branch 1 at q = (1/5, 1/5, −1/7), ×4, 29 cm⁻¹, 2.1 km/s, 6.8 ps, 2.1%; branch 2 at q = (0, 0, 1/7), ×2, 18 cm⁻¹, 2.4 km/s, 8.8 ps, 2.1%; branch 1 at q = (1/5, 0, 0), ×2, 19 cm⁻¹, 2.4 km/s, 7.8 ps, 2.0%. The modes nearest Γ also stand for the longer waves that the mesh misses, so their shares, and those of the lowest frequencies, depend on the mesh. The four-phonon rates are sampled at random, so the lifetime and share of a mode that is scattered mostly that way can be far off.", "It would be 17% higher without four-phonon scattering, the same with one isotope of each element, and the same by relaxation times. Tunnelling between modes gives 43% of it, or 0.35 W/(m K), which is left out of the shares of the heat above. Our own correction for the longest sound waves, which phono3py's mesh samples poorly, gives 11% of the conductivity. In grains of 100 nm, whose walls scatter every phonon, it is 0.77 W/(m K), or 95% as much. That includes 0.35 W/(m K) of tunnelling, which was calculated again with the walls' scattering added to the modes' widths. Of the heat in those grains, tunnelling aside, half is carried below 47 cm⁻¹ and nine tenths below 148, and the lowest three branches carry 71%. With tunnelling, the conductivity within such a grain is 0.80 W/(m K) along a, 0.76 along b and 0.73 along c. Tunnelling isn't calculated again for the mean values without four-phonon scattering and with one isotope of each element, but is held at 0.35 W/(m K).", "By the fitted force constants, the lowest optical mode at Γ is 64 cm⁻¹, with 53% of its kinetic energy on O (28% on O1 and 15% on O3), 34% on S (17% on S2 and 17% on S1) and 13% on Na; and the lowest mode of the waves that double the cell, at q = (1/2, 0, 0), is 41 cm⁻¹, moving the atoms mostly along c, with 40% of its kinetic energy on S (21% on S2 and 19% on S1), 31% on O (15% on O1 and 11% on O2) and 29% on Na (20% on Na1). A mode can be low because its atoms are heavy, so these shares needn't show which atom is held most loosely.", "At 300 K its phonons are strongly damped. Heat then also shifts their frequencies, which is left out, and can change the value by a third or more. The widths and the four-phonon share may be too high, and the conductivity too low, since the crystal has stiff bonds, with phonons up to 1173 cm⁻¹, and where such bonds swing, as in a molecular ion, this method can overstate four-phonon scattering.", "A separate calculation of its harmonic spectrum, by frozen waves, found no imaginary mode at its own wavevectors."]}, "run_times": {"this_property": ["Drawing of randomly displaced supercells: 3 s on 4 vCPUs (AMD EPYC).", "r²SCAN single point, 70 runs: from 8 s (112 atoms, 2 k-points) to 36 s (140 atoms, 6 k-points) on 16 vCPUs, summing to 20 min.", "r²SCAN single point, 4 runs (84 atoms, 2 k-points): 20 to 22 s each on 4 vCPUs (AMD EPYC), summing to 85 s.", "r²SCAN DFPT permittivity and Born charges with their ground state (28 atoms, 24 k-points, further k-points of its own for the field's response): 19 s on 16 vCPUs (AMD EPYC).", "phono3py and FourPhonon, phonon Boltzmann transport with three-phonon scattering and randomly sampled four-phonon processes, after a fit of force constants to given forces (28 atoms, 175 three-phonon q-points): 9.2 min on 16 vCPUs (AMD EPYC).", "Together these used 8.0 vCPU-hours."]}}